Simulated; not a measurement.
{"formula": "C13H9Cl2N5O2S", "space_group": "P-1", "property": "orbital make-up of the electronic states", "method": {"name": "r²SCAN+rVV10, with Löwdin's projections of the states", "program": "our DFT code", "known_error": "In our tests on 61 crystals, our DFT code and VASP agreed within 0.05 eV on a centre and 1 point on a share nine times in ten, but another choice of orbitals often changes a share by 10 to 60% of itself, and typically moves a centre by 0.1 eV, or by 0.3 for an early metal's d and 0.7 for a metal's p."}, "notes": ["Our DFT code projects the states on free atoms' orbitals, made orthogonal by Löwdin's method, and our own script averages over energy, so counts and shares are approximate.", "A shell's centre is the mean energy of the middle 80% of its filled states, over all its element's atoms, and its marks are the means around their 10% and 90% points. Its count includes its share of the bonds, so a formally empty shell has one too.", "Energies are from the valence-band top, and states are counted down to −12 eV. A shell may have gaps between its marks, so its centre is a mean and needn't be a level. Weight in a distant band can pull a mark far out, and the centre too.", "The shares of the highest filled and the lowest empty state are means over any states that are degenerate with them. Those within 0.3 eV can differ, since a flatter band nearby can outweigh that state.", "The rest of the states lies in shells that aren't named, such as most elements' outer s, or in no orbital, as between the atoms.", "The remaining notes are on the crystal's structure and ground state.", "In a crystal of molecules, the gap in r²SCAN+rVV10 was typically 35 to 45% narrower than by G₀W₀ in our tests."], "caution": "Some of these results are doubtful; see the notes after them.", "values": {"filled_shells": {"C 2p": {"electrons_per_atom": 2.8, "centre_eV": -4.74, "lower_mark_eV": -9.7, "upper_mark_eV": -0.7}, "H 1s": {"electrons_per_atom": 0.7, "centre_eV": -5.86, "lower_mark_eV": -10.0, "upper_mark_eV": -3.1}, "O 2p": {"electrons_per_atom": 4.8, "centre_eV": -3.32, "lower_mark_eV": -6.8, "upper_mark_eV": -1.7}, "N 2p": {"electrons_per_atom": 3.4, "centre_eV": -4.73, "lower_mark_eV": -10.8, "upper_mark_eV": -1.3}, "S 3p": {"electrons_per_atom": 1.6, "centre_eV": -7.42, "lower_mark_eV": -10.9, "upper_mark_eV": -4.1}, "Cl 3p": {"electrons_per_atom": 5.0, "centre_eV": -3.06, "lower_mark_eV": -6.4, "upper_mark_eV": -1.1}}, "shares_within_0.3_eV_of_the_valence_band_top_percent": {"C 2p": 67, "Cl 3p": 16, "N 2p": 14, "O 2p": 1, "the rest": 2}, "shares_within_0.3_eV_of_the_conduction_band_bottom_percent": {"C 2p": 72, "N 2p": 15, "S 3p": 3, "O 2p": 2, "Cl 3p": 1, "the rest": 7}, "shares_of_the_highest_filled_state_percent": {"C 2p": 63, "Cl 3p": 35, "N 2p": 1, "the rest": 1}, "shares_of_the_lowest_empty_state_percent": {"C 2p": 60, "N 2p": 31, "S 3p": 1, "H 1s": 1, "O 2p": 1, "the rest": 6}}, "structure": {"cell": {"a": 7.427, "b": 8.394, "c": 12.808, "alpha": 89.16, "beta": 84.23, "gamma": 64.5}, "sites": [["C", "2i", 0.0295, 0.2348, 0.0153], ["C", "2i", 0.0482, 0.2963, 0.9146], ["C", "2i", 0.1818, 0.1902, 0.0802], ["C", "2i", 0.2239, 0.3139, 0.8805], ["C", "2i", 0.2616, 0.1598, 0.3683], ["C", "2i", 0.3327, 0.9576, 0.6976], ["C", "2i", 0.3359, 0.279, 0.3331], ["C", "2i", 0.3546, 0.2076, 0.0452], ["C", "2i", 0.3763, 0.2694, 0.9459], ["C", "2i", 0.379, 0.7172, 0.4627], ["C", "2i", 0.3907, 0.9813, 0.371], ["C", "2i", 0.4047, 0.0799, 0.6635], ["C", "2i", 0.4608, 0.7791, 0.6986], ["H", "2i", 0.1037, 0.2043, 0.3937], ["H", "2i", 0.1287, 0.2825, 0.6446], ["H", "2i", 0.1618, 0.144, 0.1579], ["H", "2i", 0.1742, 1.0045, 0.7229], ["H", "2i", 0.2341, 0.4173, 0.3316], ["H", "2i", 0.4024, 0.6854, 0.7241], ["H", "2i", 0.4725, 0.1726, 0.0964], ["H", "2i", 0.5103, 0.2845, 0.9182], ["H", "2i", 0.4759, 0.3386, 0.5082], ["O", "2i", 0.0941, 0.5623, 0.741], ["O", "2i", 0.4602, 0.3907, 0.7519], ["N", "2i", 0.0923, 0.7613, 0.4202], ["N", "2i", 0.1255, 0.8893, 0.3807], ["N", "2i", 0.2465, 0.6516, 0.4725], ["N", "2i", 0.2684, 0.2617, 0.6631], ["N", "2i", 0.3069, 0.8645, 0.4069], ["S", "2i", 0.2626, 0.3984, 0.7559], ["Cl", "2i", 0.1412, 0.6559, 0.1642], ["Cl", "2i", 0.1842, 0.7871, 0.9383]], "relaxed_in": "r²SCAN+rVV10", "starting_structure": "a measured one from the Crystallography Open Database"}, "ground_state": {"method": "r²SCAN+rVV10", "program": "our DFT code", "energy_above_hull_meV_per_atom": 370, "magnetic_order": "none"}, "notes_on_the_results": {"notes": ["What a shell has below the lowest energy that is counted, as in the 2s bands of N, O and F, is left out, so its count can be short. That limit may run through a band here, so the marks and centres of N 2p and S 3p may depend on it."]}, "run_times": {"this_property": ["Our DFT code, r²SCAN+rVV10 single point with density of states (64 atoms, 48 k-points, 360-point k-mesh for the density of states): 5.3 min on 16 vCPUs (Intel Xeon)."]}}